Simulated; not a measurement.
{"film": "amorphous LaAlO₃", "guest": "Zn", "charge": "+2", "method": "Plane-wave PAW DFT in our DFT code, at Γ, in fixed periodic cells with one added atom of the guest. Many starts were proposed by a learned potential, and r²SCAN found every structure here, with a cutoff of 330 eV, coarse grids and a held total spin. Energies are single points at those structures, with a free spin and the program's search for lower electronic states, in r²SCAN, r²SCAN+rVV10 and PBEsol at 570 eV, and in HSE06 and DD-PBE0 at 510 eV. (The cutoffs are smooth, and the program's warnings quote their upper ends, 10% higher.) Another method may prefer another site, spin or path than r²SCAN's. DD-PBE0 is PBE0 with 1/ε∞ of exact exchange, here 0.29. A full shell with a wide gap was tested for a magnetic state only in r²SCAN. There is no spin–orbit coupling, and no thermal or zero-point term. A cell's highest filled and lowest empty Kohn–Sham levels are given where they lie at the guest, shifted for its images, which can put them outside the gap.", "cells": "The film is modelled by 6 periodic cells, with no surface, which were chosen from 8 for a low energy and a wide gap. First the learned potential PET-MAD-S 1.6 quenched them from the melt at a median rate of about 60 K/ps, with springs to keep hot anions from pairing. r²SCAN, in an earlier build of our DFT code, then aged each by keeping whichever of over 100 local disturbances lowered it, and r²SCAN+rVV10 relaxed it to zero stress. This record uses 2 of them.", "check_against_measurements": "This film and charge haven't been checked. In the method's main check, which it missed, singly charged ions' barriers in SiO₂ and As₂Se₃ were about a quarter too low. Six looser comparisons were from 56% too low to 31% too high, and four disputed or doubtful measurements were missed by factors of 2 to 9.", "known_errors": "Cells' barriers scatter by a median 21% of their mean. A missed chain leaves a barrier too high, and a missed site too low. Searched twice as hard from another seed, 11 barriers under 2.8 eV moved by a mean of 7% (37% at worst). Higher ones are usually too high: 11 moved by a mean of 12% (39% at worst), mostly downwards. The RPA, at r²SCAN's structures, differed from 113 full shells' barriers by a mean of 4%, and VASP's r²SCAN from 14 barriers by 1%. In cells four times as large, 9 barriers at charge +1 moved by a mean of 1.4%, and 3 other saddles weren't found again. Real films have rarer and deeper traps, and other defects, than a few small cells do.", "film_alone": {"atoms_in_a_cell": {"Al": 21, "La": 21, "O": 63}, "density_g_per_cm3": 4.99, "r²SCAN_permittivity_at_Γ_as_a_median_of_three_cells": {"static": 16.14, "optical": 3.48}, "gap_at_Γ_eV": {"r²SCAN": 4.15, "r²SCAN+rVV10": 4.06, "PBEsol": 3.61, "HSE06": 5.2, "DD-PBE0": 6.3}}, "definitions": "A cell's barrier is the highest top on the lowest chain of hops found that takes the guest from its lowest site to a site at least 10 Å away, and counts from the lowest site. The search, in r²SCAN, pulled the guest from the low sites in many directions, ran elastic bands between some of them, converged the saddles that mattered, and relaxed to both sides of each. The other methods were run only at the first site and r²SCAN's one or two highest tops, so they can miss their own highest. It's that atom's own barrier, with no field and no other defect. The charge is the whole cell's, and the barrier has no correction for its images. The film's strain energy is that of its atoms as they stand, with the guest taken away, over the untouched film. Its lasting change compares the last site with the first, each emptied and relaxed. Two of the film's atoms count as bonded up to 0.33 Å over their covalent radii's sum, unless both are Si, Ge, B or P and they share two or more N, O or C neighbours. A bond is listed as broken or made only if their distance also changes by over 0.5 Å, and a metal's contacts with metals, Si or Ge aren't listed.", "this_charge's_mean_energy_over_the_stablest_at_mid-gap_eV": {"r²SCAN": 0.0, "HSE06": 0.0}, "mean_barrier_eV": {"r²SCAN": 2.67, "r²SCAN+rVV10": 2.66, "PBEsol": 2.4, "HSE06": 2.69, "DD-PBE0": 2.73}, "methods_spread_percent_of_r²SCAN's": 12, "methods_agree_on_the_cells'_order": true, "rates": {"about": "log₁₀ of the rate a second of such a move, from each method's mean barrier, with an assumed prefactor of 10¹³ a second, no field, and the film and the charge unchanged. An error of 0.2 eV is 1.5 powers of ten at 400 °C.", "100 °C": {"r²SCAN": -23.1, "r²SCAN+rVV10": -22.9, "PBEsol": -19.4, "HSE06": -23.3, "DD-PBE0": -23.9, "r²SCAN's_slowest_and_fastest_cells": [-23.8, -22.2]}, "400 °C": {"r²SCAN": -7.0, "r²SCAN+rVV10": -6.9, "PBEsol": -5.0, "HSE06": -7.1, "DD-PBE0": -7.4, "r²SCAN's_slowest_and_fastest_cells": [-7.4, -6.5]}}, "by_cell": {"cell 1": {"search": "3 paths that a learned potential proposed, 168 pulls and 9 bands met 99 sites and 19 converged saddles, in 7,661 force calls, of which the last 3,782 gained little or nothing.", "barrier_eV": {"r²SCAN": 2.61, "r²SCAN+rVV10": 2.64, "PBEsol": 2.15, "HSE06": 2.47, "DD-PBE0": 2.51}, "r²SCAN": {"lowest_site": {"film's_bonds_changed": {"broken": {"Al–O": 1, "La–O": 7}, "made": {"La–O": 10}}, "neighbours_Å": "O 1.95, O 2.00, O 2.02, O 2.04", "guest's_Bader_charge_e": 1.29, "cell's_moment_μB": 0, "film's_strain_energy_eV": 3.52, "atoms_within_3.6_Å_of_the_guest_xyz": "O 0.77 -0.72 1.64; O 0.29 -1.36 -1.43; O -1.96 0.22 -0.43; O 0.07 1.92 0.69; O -0.12 1.41 -2.60; Al -0.54 -2.91 -1.13; Al 2.45 -1.20 1.74; La -1.28 2.83 -0.96; La -1.19 -1.76 2.49; La -1.65 -0.37 -2.85; O -1.45 -3.00 0.40; Al -3.37 0.38 0.59"}, "highest_top": {"distance_from_the_lowest_site_Å": 6.9, "film's_bonds_changed_since_then": {"broken": {"Al–O": 1, "La–O": 10}, "made": {"Al–O": 2, "La–O": 7}}, "neighbours_Å": "O 1.78, O 1.90, O 2.21, O 2.37, O 2.39", "guest's_Bader_charge_e": 1.24, "cell's_moment_μB": 0, "film's_strain_energy_eV": 3.9, "atoms_within_3.6_Å_of_the_guest_xyz": "O 0.25 1.76 0.13; O -1.09 -1.56 -0.08; O 1.83 -1.23 0.15; O -0.05 0.25 2.35; O -1.17 0.19 -2.07; Al 0.50 -2.42 -0.08; Al -2.33 -0.60 -1.03; Al 1.09 1.66 1.74; O 2.22 0.49 -1.80; Al 2.97 0.10 -0.29; O -3.19 0.30 0.13; La 0.79 2.23 -2.19; O 2.78 1.43 0.90; La -1.59 -1.79 2.47; O 0.65 -3.15 1.47"}, "hops": [{"top_eV": 1.21, "neighbours_at_the_top_Å": "O 1.90, O 1.90, O 2.02, O 2.14", "next_site_eV": 0.91, "neighbours_there_Å": "O 1.91, O 1.92, O 2.05, O 2.08", "guest_moves_Å": 1.3, "film's_largest_move_Å": 1.2}, {"top_eV": 1.88, "neighbours_at_the_top_Å": "O 1.91, O 1.93, O 2.02, O 2.05", "next_site_eV": 1.02, "neighbours_there_Å": "O 1.91, O 1.97, O 2.01, O 2.17", "guest_moves_Å": 1.9, "film's_largest_move_Å": 2.7}, {"top_eV": 1.56, "neighbours_at_the_top_Å": "O 1.85, O 1.94, O 2.04", "next_site_eV": 0.88, "neighbours_there_Å": "O 1.90, O 1.93, O 1.96, O 2.08", "guest_moves_Å": 2.8, "film's_largest_move_Å": 1.1, "lesser_sites_passed": 5}, {"top_eV": 1.36, "neighbours_at_the_top_Å": "O 1.94, O 1.97, O 1.98, O 2.15, O 2.27", "next_site_eV": 0.94, "neighbours_there_Å": "O 1.94, O 1.96, O 1.98, O 2.03, La 2.91", "guest_moves_Å": 0.6, "film's_largest_move_Å": 1.1}, {"top_eV": 2.61, "neighbours_at_the_top_Å": "O 1.78, O 1.90, O 2.21, O 2.37, O 2.39", "next_site_eV": 0.37, "neighbours_there_Å": "O 1.96, O 2.09, O 2.09, O 2.12, O 2.23", "guest_moves_Å": 5.3, "film's_largest_move_Å": 1.4, "lesser_sites_passed": 3}, {"top_eV": 2.26, "neighbours_at_the_top_Å": "O 1.81, O 1.89, O 1.91, La 2.89, La 2.94", "next_site_eV": 1.99, "neighbours_there_Å": "O 1.92, O 1.95, O 1.98, O 1.98, La 2.88", "guest_moves_Å": 3.1, "film's_largest_move_Å": 0.8}], "film's_bonds_changed_at_the_end": {"broken": {"Al–O": 1, "La–O": 14}, "made": {"Al–O": 1, "La–O": 13}}, "lasting_change_in_the_film_eV": -0.44}}, "cell 2": {"search": "10 paths that a learned potential proposed, 509 pulls and 20 bands met 194 sites and 55 converged saddles, in 21,578 force calls, of which the last 3,708 gained little or nothing. It had gone on from a lower site that was found after it first ended.", "barrier_eV": {"r²SCAN": 2.72, "r²SCAN+rVV10": 2.69, "PBEsol": 2.66, "HSE06": 2.9, "DD-PBE0": 2.94}, "r²SCAN": {"lowest_site": {"film's_bonds_changed": {"broken": {"Al–O": 4, "La–O": 10}, "made": {"Al–O": 4, "La–O": 12}}, "neighbours_Å": "O 1.91, O 1.95, O 1.96, O 2.04", "guest's_Bader_charge_e": 1.32, "cell's_moment_μB": 0, "film's_strain_energy_eV": 3.49, "atoms_within_3.6_Å_of_the_guest_xyz": "O 0.36 -0.74 1.72; O 1.52 -0.44 -1.14; O -1.91 -0.13 -0.42; O 0.97 1.77 0.23; Al 2.74 -1.46 -0.42; Al 1.01 -2.34 2.00; O -1.18 2.59 1.58; Al 0.13 3.24 0.59; La -0.58 0.67 3.25; La 1.76 2.02 -2.12; Al -3.27 -1.24 -0.08; O 2.21 -2.66 0.74; La -1.97 -0.11 -2.95"}, "highest_top": {"distance_from_the_lowest_site_Å": 3.4, "film's_bonds_changed_since_then": {"broken": {"Al–O": 4, "La–O": 10}, "made": {"Al–O": 4, "La–O": 10}}, "neighbours_Å": "O 1.86, O 1.96, O 1.97, O 2.23", "guest's_Bader_charge_e": 1.24, "cell's_moment_μB": 0, "film's_strain_energy_eV": 4.23, "atoms_within_3.6_Å_of_the_guest_xyz": "O -1.55 1.03 -0.10; O 0.91 -0.57 1.63; O 0.76 0.28 -1.79; O 0.12 -2.18 -0.44; Al 1.26 -1.50 -1.69; Al 0.41 -2.22 1.32; O 2.71 -0.91 -0.61; O -0.20 1.92 2.30; Al -2.99 0.02 -0.33; La -0.51 2.59 -1.69; La 2.50 1.21 1.56; O -1.05 -2.35 2.27; O 1.73 3.12 -0.04"}, "hops": [{"top_eV": 1.84, "top_is": "a site with next to no barrier beside it", "neighbours_at_the_top_Å": "O 1.94, O 2.03, O 2.05, O 2.36", "next_site_eV": 0.99, "neighbours_there_Å": "O 1.86, O 1.93, O 2.04, O 2.20", "guest_moves_Å": 2.3, "film's_largest_move_Å": 2.0, "lesser_sites_passed": 5}, {"top_eV": 2.11, "neighbours_at_the_top_Å": "O 1.84, O 1.88, O 2.30, O 2.35", "next_site_eV": 1.7, "neighbours_there_Å": "O 1.93, O 1.97, O 2.00, O 2.10", "guest_moves_Å": 0.7, "film's_largest_move_Å": 1.1, "lesser_sites_passed": 2}, {"top_eV": 2.72, "neighbours_at_the_top_Å": "O 1.86, O 1.96, O 1.97, O 2.23", "next_site_eV": 0.54, "neighbours_there_Å": "O 1.90, O 1.91, O 2.02, O 2.08", "guest_moves_Å": 3.5, "film's_largest_move_Å": 1.9, "lesser_sites_passed": 10}, {"top_eV": 1.51, "neighbours_at_the_top_Å": "O 1.84, O 1.85, O 1.99", "next_site_eV": 0.79, "neighbours_there_Å": "O 1.83, O 1.84, O 2.00", "guest_moves_Å": 0.8, "film's_largest_move_Å": 1.3, "lesser_sites_passed": 1}, {"top_eV": 2.65, "neighbours_at_the_top_Å": "O 1.82, O 1.86, O 2.00, La 2.91", "next_site_eV": 0.52, "neighbours_there_Å": "O 1.95, O 1.95, O 1.95, O 1.97", "guest_moves_Å": 3.9, "film's_largest_move_Å": 1.2, "lesser_sites_passed": 1}, {"top_eV": 2.17, "top_is": "a site with next to no barrier beside it", "neighbours_at_the_top_Å": "O 1.92, O 1.94, O 1.98, O 2.12", "next_site_eV": 2.17, "neighbours_there_Å": "O 1.92, O 1.94, O 1.98, O 2.12", "guest_moves_Å": 1.8, "film's_largest_move_Å": 1.0}], "film's_bonds_changed_at_the_end": {"broken": {"Al–O": 5, "La–O": 6}, "made": {"Al–O": 5, "La–O": 9}}, "lasting_change_in_the_film_eV": -0.25}}}, "doubts": ["Some of these results are doubtful; see the notes after them."], "notes_on_the_results": {"doubts": ["In the single step over the highest top in cell 2, one of the film's atoms moves 1.5 Å, and the guest only 0.2 Å. That may be what frees the guest, or a lower chain may avoid it."]}, "run_times": ["further relaxations at one charge, in r²SCAN at the searches' cutoff, in our DFT code, 2 runs (106 atoms): 1,523 to 1,904 s each on 8 vCPUs (AMD EPYC, Intel Xeon).", "a stretch of the search for hops, in r²SCAN at the searches' cutoff, in our DFT code, 5 runs (106 atoms): 3,213 to 8,225 s each on 16 vCPUs (AMD EPYC, Intel Xeon, Intel Xeon 6975P-C).", "searches for saddles and their ends with a learned potential, and not DFT, 6 runs (106 atoms): 354 to 508 s each on one shared H100.", "saddles from proposed paths, in r²SCAN at the searches' cutoff, in our DFT code, 2 runs (106 atoms): 2,010 to 5,193 s each on 8 vCPUs (AMD EPYC, Intel Xeon).", "bands that could complete a lower chain, in r²SCAN at the searches' cutoff, in our DFT code, 2 runs (106 atoms): 29 to 32 s each on one H100.", "single points in r²SCAN, with the search for lower states, in our DFT code, 9 runs (105 to 106 atoms): 70 to 1,154 s each on 8 vCPUs (AMD EPYC 9755, Intel Xeon).", "single points in r²SCAN, then r²SCAN+rVV10, then PBEsol, with the search for lower states, in our DFT code, 5 runs (106 atoms): 107 to 169 s each on 8 vCPUs (AMD EPYC, AMD EPYC 9755, Intel Xeon).", "single points in HSE06, then DD-PBE0, with the search for lower states, in our DFT code, 5 runs (106 atoms): 16 to 37 s each on one H100.", "relaxations of the film with the guest taken out, in r²SCAN at the searches' cutoff, in our DFT code, 3 runs (105 atoms): 373 to 1,232 s each on 4 vCPUs (AMD EPYC, AMD EPYC 9755, Intel Xeon).", "a stretch of the search for hops, in r²SCAN at the searches' cutoff, in our DFT code, 2 runs (106 atoms): 409 to 1,194 s each on one H100.", "saddles from proposed paths, in r²SCAN at the searches' cutoff, in our DFT code (106 atoms): 105 s on one H100."]}